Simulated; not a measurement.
{"formula": "C14H16N6O4", "space_group": "P2_1", "property": "Bader charges", "method": {"name": "r²SCAN+rVV10, with Bader's analysis of the density", "program": "our DFT code", "known_error": "In our tests on over 100 crystals, our DFT code's and VASP's mean charges of an element differed by 0.01 e in the median, and by about 0.3 e at most, in perchlorates, where our DFT code's match a calculation with all the electrons."}, "notes": ["Sites are numbered by element in the order of the structure's list, and are given only where an element's atoms differ by 0.05 e or more.", "A Bader charge is not an oxidation state: in a salt it's usually smaller, and in an alloy it also counts how the atoms share the space.", "Our own script averages the atoms' charges, and gives any maximum of the density on a bond between two like atoms of a non-metal or metalloid to those atoms.", "The remaining notes are on the crystal's structure and ground state.", "In a crystal of molecules, the gap in r²SCAN+rVV10 was typically 35 to 45% narrower than by G₀W₀ in our tests."], "values": {"mean_charges_e": {"C": 0.32, "H": 0.06, "O": -1.12, "N": -0.16}, "charges_of_unlike_sites_e": {"C1": -0.05, "C2": -0.04, "C3": -0.03, "C4": -0.01, "C5": -0.04, "C6": -0.04, "C7": 0.48, "C8": 0.35, "C9": 1.07, "C10": 1.0, "C11": 0.5, "C12": 0.47, "C13": 0.5, "C14": 0.35, "H1": 0.06, "H2": 0.05, "H3": 0.05, "H4": 0.1, "H5": 0.07, "H6": 0.04, "H7": 0.05, "H8": 0.04, "H9": 0.07, "H10": 0.07, "H11": 0.04, "H12": 0.04, "H13": 0.06, "H14": 0.04, "H15": 0.1, "H16": 0.05, "N1": -0.17, "N2": 0.08, "N3": -0.38, "N4": -0.39, "N5": -0.17, "N6": 0.08}, "mean_basin_volumes_Å3": {"C": 8.5, "H": 6.5, "O": 13.7, "N": 13.7}}, "structure": {"cell": {"a": 4.85, "b": 15.763, "c": 9.988, "beta": 101.41}, "sites": [["C", "2a", 0.0057, 0, 0.2903], ["C", "2a", 0.0882, 0.0339, 0.5684], ["C", "2a", 0.1233, 0.5755, 0.5219], ["C", "2a", 0.1645, 0.559, 0.6614], ["C", "2a", 0.2169, 0.9582, 0.3807], ["C", "2a", 0.2594, 0.9754, 0.5198], ["C", "2a", 0.2992, 0.1009, 0.0307], ["C", "2a", 0.3244, 0.8126, 0.9236], ["C", "2a", 0.3247, 0.3048, 0.8539], ["C", "2a", 0.3847, 0.6076, 0.7576], ["C", "2a", 0.4254, 0.1818, 0.9879], ["C", "2a", 0.4382, 0.239, 0.6599], ["C", "2a", 0.4609, 0.7329, 0.8839], ["C", "2a", 0.4643, 0.3626, 0.9715], ["H", "2a", 0.027, 0.4868, 0.8182], ["H", "2a", 0.1179, 0.0466, 0.677], ["H", "2a", 0.1177, 0.1156, 0.0773], ["H", "2a", 0.1469, 0.7953, 0.9709], ["H", "2a", 0.1408, 0.3359, 0.7918], ["H", "2a", 0.2332, 0.0581, 0.9444], ["H", "2a", 0.2596, 0.6202, 0.4839], ["H", "2a", 0.2274, 0.2582, 0.608], ["H", "2a", 0.3497, 0.9127, 0.342], ["H", "2a", 0.4251, 0.9433, 0.59], ["H", "2a", 0.4371, 0.1717, 0.686], ["H", "2a", 0.3649, 0.2488, 0.1673], ["H", "2a", 0.4008, 0.6663, 0.0634], ["H", "2a", 0.415, 0.7502, 0.4078], ["H", "2a", 0.4291, 0.914, 0.0714], ["H", "2a", 0.4381, 0.1257, 0.2908], ["O", "2a", 0.2146, 0.2294, 0.9002], ["O", "2a", 0.2577, 0.6836, 0.7947], ["O", "2a", 0.4673, 0.7894, 0.2214], ["O", "2a", 0.4879, 0.5578, 0.8742], ["N", "2a", 0.0198, 0.8469, 0.7239], ["N", "2a", 0.1725, 0.335, 0.3591], ["N", "2a", 0.2288, 0.8694, 0.8061], ["N", "2a", 0.2353, 0.3976, 0.0324], ["N", "2a", 0.2859, 0.4613, 0.1032], ["N", "2a", 0.2972, 0.5198, 0.1703]], "relaxed_in": "r²SCAN+rVV10", "starting_structure": "a measured one from the Crystallography Open Database"}, "ground_state": {"method": "r²SCAN+rVV10", "program": "our DFT code", "energy_above_hull_meV_per_atom": 363, "magnetic_order": "none"}, "notes_on_the_results": {"notes": ["The basins leave out 4% of the cell, where the density is under 0.001 electrons per bohr³."]}, "run_times": {"this_property": ["Our DFT code, r²SCAN+rVV10 single point with Bader charges (80 atoms, 56 k-points): 2.1 min on 16 vCPUs (Intel Xeon)."]}}